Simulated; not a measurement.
{"series": "Responses to fields and strains: ZrO2 with n Sr on cation sites and 2n Ta on cation sites, in a cell of 32 formula units, stress-free", "what_changes": "the number n", "about": "These values are gathered from the members' own records, and the series may have further members that aren't given here. A pair of members is compared in the methods that have both. The methods disagree on it if two put it in opposite orders, each by more than any stated margin, and it's otherwise too close to tell if one is within that margin. Signs are counted likewise. A percentage is null where the mean size is within the margin. Agreement between methods doesn't show that they're right.", "quantities": [{"quantity": "the polar phase's mean static permittivity", "methods_and_checks": ["DFT, for one domain at 0 K, from structures that the learned potential PET-MAD proposed. Each functional has its own relaxations. Against measurements, the static permittivity of stress-free cells in r²SCAN+rVV10 had errors of −31 to +145% (8 values) in HfO2 and its alloys and −11 to +27% (6 values) in ZrO2 and its alloys."], "members": [{"member": "n = 0 (Zr32O64)", "r²SCAN+rVV10": 25.0, "r²SCAN": 25.8, "PBEsol": 26.4, "LDA": 24.5, "HSE06": 24.8}, {"member": "n = 1 (Zr29Ta2SrO64)", "r²SCAN+rVV10": 25.7, "r²SCAN": 26.7, "PBEsol": 27.0, "LDA": 25.0, "HSE06": 25.7}, {"member": "n = 2 (Zr26Ta4Sr2O64)", "r²SCAN+rVV10": 28.5, "r²SCAN": 30.3, "PBEsol": 29.7, "LDA": 27.6, "HSE06": 29.3}], "agreement": {"margin": 0.3, "all methods": {"on_each_member's_sign": {"agree": 3, "disagree": 0}, "on_each_pair's_order": {"agree": 3, "disagree": 0}}, "r²SCAN against r²SCAN+rVV10": {"on_each_member's_sign": {"agree": 3, "disagree": 0}, "on_each_pair's_order": {"agree": 3, "disagree": 0}, "mean_difference": 1.2, "mean_absolute_difference_as_percent_of_the_mean_size": 4.5, "mean_absolute_difference_in_changes_between_members_as_percent_of_their_mean_size": 28.6}, "PBEsol against r²SCAN+rVV10": {"on_each_member's_sign": {"agree": 3, "disagree": 0}, "on_each_pair's_order": {"agree": 3, "disagree": 0}, "mean_difference": 1.3, "mean_absolute_difference_as_percent_of_the_mean_size": 4.9, "mean_absolute_difference_in_changes_between_members_as_percent_of_their_mean_size": 5.7}, "LDA against r²SCAN+rVV10": {"on_each_member's_sign": {"agree": 3, "disagree": 0}, "on_each_pair's_order": {"agree": 3, "disagree": 0}, "mean_difference": -0.7, "mean_absolute_difference_as_percent_of_the_mean_size": 2.7, "mean_absolute_difference_in_changes_between_members_as_percent_of_their_mean_size": 11.4}, "HSE06 against r²SCAN+rVV10": {"on_each_member's_sign": {"agree": 3, "disagree": 0}, "on_each_pair's_order": {"agree": 3, "disagree": 0}, "mean_difference": 0.2, "mean_absolute_difference_as_percent_of_the_mean_size": 1.3, "mean_absolute_difference_in_changes_between_members_as_percent_of_their_mean_size": 28.6}}}, {"quantity": "the polar phase's e33, in C/m²", "methods_and_checks": ["DFT, for one domain at 0 K, from structures that the learned potential PET-MAD proposed. Each functional has its own relaxations. Signs are for an axis along the polarisation, as counted from the fluorite structure. This quantity wasn't checked against measurements in HfO2 or ZrO2."], "members": [{"member": "n = 0 (Zr32O64)", "r²SCAN+rVV10": -1.66, "r²SCAN": -1.48, "PBEsol": -1.56, "LDA": -1.78, "HSE06": -1.41}, {"member": "n = 1 (Zr29Ta2SrO64)", "r²SCAN+rVV10": -1.67, "r²SCAN": -1.51, "PBEsol": -1.54, "LDA": -1.77, "HSE06": -1.44}, {"member": "n = 2 (Zr26Ta4Sr2O64)", "r²SCAN+rVV10": -1.4, "r²SCAN": -1.47, "PBEsol": -1.23, "LDA": -1.37, "HSE06": -1.56}], "agreement": {"margin": 0.015, "all methods": {"on_each_member's_sign": {"agree": 3, "disagree": 0}, "on_each_pair's_order": {"agree": 0, "disagree": 3}}, "r²SCAN against r²SCAN+rVV10": {"on_each_member's_sign": {"agree": 3, "disagree": 0}, "on_each_pair's_order": {"agree": 1, "disagree": 0, "too_close_to_tell": 2}, "mean_difference": 0.09, "mean_absolute_difference_as_percent_of_the_mean_size": 8.7, "mean_absolute_difference_in_changes_between_members_as_percent_of_their_mean_size": 92.6}, "PBEsol against r²SCAN+rVV10": {"on_each_member's_sign": {"agree": 3, "disagree": 0}, "on_each_pair's_order": {"agree": 2, "disagree": 0, "too_close_to_tell": 1}, "mean_difference": 0.133, "mean_absolute_difference_as_percent_of_the_mean_size": 8.5, "mean_absolute_difference_in_changes_between_members_as_percent_of_their_mean_size": 25.9}, "LDA against r²SCAN+rVV10": {"on_each_member's_sign": {"agree": 3, "disagree": 0}, "on_each_pair's_order": {"agree": 2, "disagree": 0, "too_close_to_tell": 1}, "mean_difference": -0.0633, "mean_absolute_difference_as_percent_of_the_mean_size": 5.3, "mean_absolute_difference_in_changes_between_members_as_percent_of_their_mean_size": 55.6}, "HSE06 against r²SCAN+rVV10": {"on_each_member's_sign": {"agree": 3, "disagree": 0}, "on_each_pair's_order": {"agree": 0, "disagree": 2, "too_close_to_tell": 1}, "mean_difference": 0.107, "mean_absolute_difference_as_percent_of_the_mean_size": 13.5, "mean_absolute_difference_in_changes_between_members_as_percent_of_their_mean_size": 151.9}}}, {"quantity": "the polar phase's d33 with its plane clamped, in pm/V", "methods_and_checks": ["DFT, for one domain at 0 K, from structures that the learned potential PET-MAD proposed. Each functional has its own relaxations. Signs are for an axis along the polarisation, as counted from the fluorite structure. This quantity wasn't checked against measurements in HfO2 or ZrO2."], "members": [{"member": "n = 0 (Zr32O64)", "r²SCAN+rVV10": -4.43, "r²SCAN": -3.9, "PBEsol": -4.29, "LDA": -4.76, "HSE06": -3.56}, {"member": "n = 1 (Zr29Ta2SrO64)", "r²SCAN+rVV10": -4.67, "r²SCAN": -4.17, "PBEsol": -4.43, "LDA": -4.97, "HSE06": -3.79}, {"member": "n = 2 (Zr26Ta4Sr2O64)", "r²SCAN+rVV10": -3.75, "r²SCAN": -3.97, "PBEsol": -3.38, "LDA": -3.62, "HSE06": -4.16}], "agreement": {"margin": 0.05, "all methods": {"on_each_member's_sign": {"agree": 3, "disagree": 0}, "on_each_pair's_order": {"agree": 1, "disagree": 2}}, "r²SCAN against r²SCAN+rVV10": {"on_each_member's_sign": {"agree": 3, "disagree": 0}, "on_each_pair's_order": {"agree": 2, "disagree": 1}, "mean_difference": 0.27, "mean_absolute_difference_as_percent_of_the_mean_size": 9.7, "mean_absolute_difference_in_changes_between_members_as_percent_of_their_mean_size": 81.5}, "PBEsol against r²SCAN+rVV10": {"on_each_member's_sign": {"agree": 3, "disagree": 0}, "on_each_pair's_order": {"agree": 3, "disagree": 0}, "mean_difference": 0.25, "mean_absolute_difference_as_percent_of_the_mean_size": 5.8, "mean_absolute_difference_in_changes_between_members_as_percent_of_their_mean_size": 25.0}, "LDA against r²SCAN+rVV10": {"on_each_member's_sign": {"agree": 3, "disagree": 0}, "on_each_pair's_order": {"agree": 3, "disagree": 0}, "mean_difference": -0.167, "mean_absolute_difference_as_percent_of_the_mean_size": 5.9, "mean_absolute_difference_in_changes_between_members_as_percent_of_their_mean_size": 50.0}, "HSE06 against r²SCAN+rVV10": {"on_each_member's_sign": {"agree": 3, "disagree": 0}, "on_each_pair's_order": {"agree": 1, "disagree": 2}, "mean_difference": 0.447, "mean_absolute_difference_as_percent_of_the_mean_size": 16.8, "mean_absolute_difference_in_changes_between_members_as_percent_of_their_mean_size": 140.2}}}, {"quantity": "the tetragonal phase's mean static permittivity", "methods_and_checks": ["DFT, for one domain at 0 K, from structures that the learned potential PET-MAD proposed. Each functional has its own relaxations. Against measurements, the static permittivity of stress-free cells in r²SCAN+rVV10 had errors of −31 to +145% (8 values) in HfO2 and its alloys and −11 to +27% (6 values) in ZrO2 and its alloys."], "members": [{"member": "n = 0 (Zr32O64)", "r²SCAN+rVV10": 48.7, "r²SCAN": 56.8, "PBEsol": 51.5, "LDA": 40.2, "HSE06": 52.3}, {"member": "n = 1 (Zr29Ta2SrO64)", "note": "In r²SCAN and HSE06 the tetragonal cell has distorted with the cell's own period, and only 66 to 76% of the Hf and Zr that could have eight bonds keep them. That can halve its permittivity. The other methods are in a less distorted form.", "r²SCAN+rVV10": 48.4, "r²SCAN": 48.1, "PBEsol": 51.3, "LDA": 41.7, "HSE06": 41.6}, {"member": "n = 2 (Zr26Ta4Sr2O64)", "note": "In r²SCAN+rVV10, r²SCAN, PBEsol and HSE06 the tetragonal cell has distorted with the cell's own period, and only 31 to 35% of the Hf and Zr that could have eight bonds keep them. That can halve its permittivity. The other methods are in a less distorted form. The tetragonal phase's atoms moved further after its cell was relaxed, which leaves a stress of 0.6 GPa in r²SCAN+rVV10 and 0.8 GPa in PBEsol.", "r²SCAN+rVV10": 38.3, "r²SCAN": 37.2, "PBEsol": 35.0, "LDA": 45.9, "HSE06": 35.2}], "agreement": {"margin": 0.4, "all methods": {"on_each_member's_sign": {"agree": 3, "disagree": 0}, "on_each_pair's_order": {"agree": 0, "disagree": 3}}, "r²SCAN against r²SCAN+rVV10": {"on_each_member's_sign": {"agree": 3, "disagree": 0}, "on_each_pair's_order": {"agree": 2, "disagree": 0, "too_close_to_tell": 1}, "mean_difference": 2.23, "mean_absolute_difference_as_percent_of_the_mean_size": 7.0, "mean_absolute_difference_in_changes_between_members_as_percent_of_their_mean_size": 88.5}, "PBEsol against r²SCAN+rVV10": {"on_each_member's_sign": {"agree": 3, "disagree": 0}, "on_each_pair's_order": {"agree": 2, "disagree": 0, "too_close_to_tell": 1}, "mean_difference": 0.8, "mean_absolute_difference_as_percent_of_the_mean_size": 6.6, "mean_absolute_difference_in_changes_between_members_as_percent_of_their_mean_size": 59.6}, "LDA against r²SCAN+rVV10": {"on_each_member's_sign": {"agree": 3, "disagree": 0}, "on_each_pair's_order": {"agree": 0, "disagree": 2, "too_close_to_tell": 1}, "mean_difference": -2.53, "mean_absolute_difference_as_percent_of_the_mean_size": 16.8, "mean_absolute_difference_in_changes_between_members_as_percent_of_their_mean_size": 154.8}, "HSE06 against r²SCAN+rVV10": {"on_each_member's_sign": {"agree": 3, "disagree": 0}, "on_each_pair's_order": {"agree": 2, "disagree": 0, "too_close_to_tell": 1}, "mean_difference": -2.1, "mean_absolute_difference_as_percent_of_the_mean_size": 10.0, "mean_absolute_difference_in_changes_between_members_as_percent_of_their_mean_size": 100.0}}}, {"quantity": "the monoclinic phase's mean static permittivity", "methods_and_checks": ["DFT, for one domain at 0 K, from structures that the learned potential PET-MAD proposed. Each functional has its own relaxations. Against measurements, the static permittivity of stress-free cells in r²SCAN+rVV10 had errors of −31 to +145% (8 values) in HfO2 and its alloys and −11 to +27% (6 values) in ZrO2 and its alloys."], "members": [{"member": "n = 0 (Zr32O64)", "r²SCAN+rVV10": 19.8, "r²SCAN": 20.1, "PBEsol": 20.6, "LDA": 19.5, "HSE06": 19.2}, {"member": "n = 1 (Zr29Ta2SrO64)", "r²SCAN+rVV10": 20.5, "r²SCAN": 20.9, "PBEsol": 21.3, "LDA": 20.1, "HSE06": 20.0}, {"member": "n = 2 (Zr26Ta4Sr2O64)", "r²SCAN+rVV10": 21.0, "r²SCAN": 21.6, "PBEsol": 21.9, "LDA": 20.5, "HSE06": 21.0}], "agreement": {"margin": 0.2, "all methods": {"on_each_member's_sign": {"agree": 3, "disagree": 0}, "on_each_pair's_order": {"agree": 3, "disagree": 0}}, "r²SCAN against r²SCAN+rVV10": {"on_each_member's_sign": {"agree": 3, "disagree": 0}, "on_each_pair's_order": {"agree": 3, "disagree": 0}, "mean_difference": 0.433, "mean_absolute_difference_as_percent_of_the_mean_size": 2.1, "mean_absolute_difference_in_changes_between_members_as_percent_of_their_mean_size": 25.0}, "PBEsol against r²SCAN+rVV10": {"on_each_member's_sign": {"agree": 3, "disagree": 0}, "on_each_pair's_order": {"agree": 3, "disagree": 0}, "mean_difference": 0.833, "mean_absolute_difference_as_percent_of_the_mean_size": 4.1, "mean_absolute_difference_in_changes_between_members_as_percent_of_their_mean_size": 8.3}, "LDA against r²SCAN+rVV10": {"on_each_member's_sign": {"agree": 3, "disagree": 0}, "on_each_pair's_order": {"agree": 3, "disagree": 0}, "mean_difference": -0.4, "mean_absolute_difference_as_percent_of_the_mean_size": 2.0, "mean_absolute_difference_in_changes_between_members_as_percent_of_their_mean_size": 16.7}, "HSE06 against r²SCAN+rVV10": {"on_each_member's_sign": {"agree": 3, "disagree": 0}, "on_each_pair's_order": {"agree": 3, "disagree": 0}, "mean_difference": -0.367, "mean_absolute_difference_as_percent_of_the_mean_size": 1.8, "mean_absolute_difference_in_changes_between_members_as_percent_of_their_mean_size": 50.0}}}]}